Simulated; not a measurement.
{"formula": "NdCdCr2O8", "space_group": "I-4m2", "property": "band gap", "method": {"name": "HSE06, without phonons or spin–orbit coupling", "program": "our DFT code", "known_error": "In our tests on 44 magnetic insulators of 3d metals, HSE06 missed the measured gap, mostly an edge of absorption, by 0.7 eV on average, and was usually too wide."}, "notes": ["Whether the gap is direct is judged in the zone of the magnetic cell, which is twice as large as the crystal's primitive cell and folds its bands.", "Real 4f levels can lie within the gap, and absorb light below it.", "HSE06 can hold up moments and open a false gap in a compound that is really a metal, as many with one d electron or a mixed valence are.", "The remaining notes are on the crystal's structure and ground state.", "Nd is calculated as trivalent, with its 4f electrons held in the core, so their moment and levels are left out. Its PAW file is pslibrary's, regenerated with an added f projector that was set by agreement with VASP.", "r²SCAN+U can choose the wrong magnetic order, or give one to a crystal that really has none."], "structure": {"cell": {"a": 7.264, "c": 6.323}, "sites": [["Nd", "2a", 0, 0, 0], ["Cd", "2c", 0, 0.5, 0.25], ["Cr", "2b", 0, 0, 0.5], ["Cr", "2d", 0, 0.5, 0.75], ["O", "8i", 0.1786, 0, 0.6601], ["O", "8i", 0.3178, 0, 0.0842]], "relaxed_in": "r²SCAN+U (U = 1 eV on Cr)", "starting_structure": "a calculated one from the Alexandria database"}, "values": {"band_gap_eV": 1.71, "gap_type": "indirect", "least_direct_gap_eV": 1.74, "sizes_of_the_largest_moments_within_atomic_spheres_μB": {"Cr": 0.78}}, "ground_state": {"method": "r²SCAN+U", "program": "our DFT code", "energy_above_hull_meV_per_atom": 30, "band_gap_eV": 0.23, "magnetic_order_without_4f_moments": "antiferromagnetic"}, "run_times": {"this_property": ["Our DFT code, HSE06 single point with band energies, 2 runs (24 atoms, 30 k-points, bands at 5 k-points, spin-polarised): 12 to 16 min each on 16 vCPUs (Intel Xeon)."]}}